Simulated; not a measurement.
{"formula": "RbCl", "space_group": "Fm-3m", "property": "the optical frequencies, with the atoms that move in each", "method": {"name": "lattice dynamics at Γ, starting from the crystal as relaxed in B3LYP", "program": "our DFT code", "run_in": "B3LYP", "as_run": ["Our DFT code calculated the vibrations at Γ by perturbation theory in B3LYP, for the relaxed crystal."], "in_general": "The harmonic frequencies at the zone centre of the primitive cell are calculated in the ground state's own method and magnetic order, for a metal or an insulator. They leave out the longitudinal shift, anharmonicity and the rest of the zone, so they can't show that a crystal is stable. Against 15 or more crystals' measurements, r²SCAN's and HSE06's highest frequency was typically 2 or 3% off, more if soft. Our DFT code gives the force constants, or VASP the forces on displaced atoms, from which our own scripts take them. The scripts impose the crystal's symmetry and the acoustic sum rule, and find the modes."}, "notes": ["Our DFT code calculated the vibrations at Γ by perturbation theory in B3LYP, for the relaxed crystal."], "values": {"lowest_optical_vibration_at_Γ_in_cm⁻¹": 102, "highest_vibration_at_Γ_without_the_longitudinal_shift_in_cm⁻¹": 102}, "structure": {"cell": {"a": 6.737}, "sites": [["Rb", "4a", 0, 0, 0], ["Cl", "4b", 0.5, 0.5, 0.5]], "relaxed_in": "B3LYP", "starting_structure": "a measured one from the Crystallography Open Database"}, "notes_on_the_results": {"notes": ["Optical vibrations at Γ in cm⁻¹: 102 (×3). Its kinetic energy is 71% Cl and 29% Rb. In a polar crystal these are the transverse frequencies.", "Each element's frequency in cm⁻¹, if one of its atoms moved in every primitive cell, all in step, with the other atoms held, as a root mean square over sites and directions: Rb 55 and Cl 86. The root mean square of all the frequencies at Γ, with the three acoustic ones as zero, is 72 cm⁻¹."]}, "run_times": {"this_calculation": ["Our DFT code, B3LYP DFPT Γ-point phonons with their ground state (2 atoms, 5×5×5 k-mesh): 95 s on 16 vCPUs (Intel Xeon)."]}}